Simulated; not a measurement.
{"formula": "Y4Ga12Ge", "space_group": "Im-3m", "property": "optical response and colour of a metal", "method": {"name": "r²SCAN", "program": "dft", "known_error": "In our tests on 21 metals, its reflectance near 633 nm missed the measured one by 4 percentage points in the median, but by 19 to 28 in copper, TiN and AuAl₂, and in an earlier test by 38 in VN."}, "notes": ["The spectrum is that of independent particles, without local fields or spin–orbit coupling. The free electrons' damping isn't calculated, but taken as 0.1 eV. The transitions between bands are smeared by 0.1 eV, and their lifetimes, which would smooth peaks and dips, are left out.", "A reflectance is a flat surface's at normal incidence, and the colour is that of its mirror reflection in daylight. They and ε are means over polarisations. The film is free-standing and has that mean ε, and the sunlight is AM1.5G. The sphere is far smaller than the wavelength, and a value for a range is a mean over photon energy.", "The lowest plasmon is taken as the first energy at which ε₁ rises through zero with an ε₂ under 2, or under 5 if that zero is sharp. The strongest peak of energy loss can lie far higher. Over 8 eV ε₁ often grazes zero, so the plasmon can be many eV wide, and another zero could have counted. Its energy hasn't been tested against measurement."], "structure": {"cell": {"a": 8.709}, "sites": [["Y", "8c", 0.25, 0.25, 0.25], ["Ga", "12d", 0.25, 0, 0.5], ["Ga", "12e", 0.3124, 0, 0], ["Ge", "2a", 0, 0, 0]], "relaxed_in": "r²SCAN", "starting_structure": "a calculated one from the Alexandria database"}, "values": {"unscreened_plasma_energy_of_free_electrons_eV": 4.54, "lowest_plasmon_eV": 14.11, "interband_onset_eV": null, "reflectance_percent": {"450 nm": 68, "550 nm": 71, "633 nm": 72, "650 nm": 72}, "permittivity_at_633_nm": {"ε1": -18, "ε2": 31}, "interband_ε2": {"0.5 eV": 123, "0.75 eV": 69, "1 eV": 55, "1.25 eV": 61, "1.5 eV": 50, "2 eV": 30, "3 eV": 15, "5 eV": 6.7}, "plasmonic_quality_−ε1/ε2_at_633_nm": 0.58, "colour_CIELAB": {"L*": 87, "a*": 1, "b*": 2, "C*": 3}, "sunlight_absorbed_by_an_opaque_piece_percent": 28, "daylight_through_a_10_nm_film_percent": 15, "absorption_of_a_small_sphere_in_water_um2_per_um3": {"400 to 700 nm": 11, "700 to 1350 nm": 2.6}, "mean_interband_ε2_from_800_to_2500_nm": 66}, "ground_state": {"method": "r²SCAN", "program": "dft", "energy_above_hull_meV_per_atom": 80, "magnetic_order": "none"}, "notes_on_the_results": {"notes": ["With the transitions between bands, the lowest plasmon lies at 14.11 eV, where the mean ε₁ rises through zero and ε₂, with the free electrons' part, is 0.13.", "The mean ε₂ of the transitions between bands is already over 1 at 0.3 eV, the lowest energy that is looked at, so no onset is given. A clear window, in which it stays under 1 just above the plasmon, is looked for only where the plasmon lies under 5 eV.", "The absorption of a small sphere of it in water has no strong, clear peak between 0.5 and 5 eV, but rises to 75 μm² per μm³ by 5 eV. The sphere's plasmon needs ε₁ near −3.5 and a small ε₂."]}, "run_times": {"this_property": ["r²SCAN single point with independent-particle optics (17 atoms, 6×6×6 k-mesh, 224 bands, k·p interpolation between the k-points): 2.1 min on 4 vCPUs (Intel Xeon)."]}}